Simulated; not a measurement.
{"formula": "PrAg2Si2", "space_group": "I4/mmm", "property": "orbital make-up of the electronic states", "method": {"name": "r²SCAN, with Löwdin's projections of the states", "program": "our DFT code", "known_error": "In our tests on 61 crystals, our DFT code and VASP agreed within 0.05 eV on a centre and 1 point on a share nine times in ten, but another choice of orbitals often changes a share by 10 to 60% of itself, and typically moves a centre by 0.1 eV, or by 0.3 for an early metal's d and 0.7 for a metal's p."}, "notes": ["Our DFT code projects the states on free atoms' orbitals, made orthogonal by Löwdin's method, and our own script averages over energy, so counts and shares are approximate.", "A shell's centre is the mean energy of the middle 80% of its filled states, over all its element's atoms, and its marks are the means around their 10% and 90% points. Its count includes its share of the bonds, so a formally empty shell has one too.", "Energies are from the Fermi level, and states are counted down to −12 eV, or −17 for Pr 5d and Si 3p. A shell may have gaps between its marks, so its centre is a mean and needn't be a level. Weight in a distant band can pull a mark far out, and the centre too.", "Densities of states are of both spins, and are converged to about 5%, except beside narrow peaks and in dips. Those at the Fermi level are averaged over about 0.1 eV, so beside a steep edge they take in its tail.", "The rest of the states lies in shells that aren't named, such as most elements' outer s, or in no orbital, as between the atoms. Most metals' empty p shells aren't projected on, so their neighbours' counts and shares take in part of that weight.", "The d shell of Pr is wide enough to take in part of the neighbours' states, so its weight in the filled states and at the Fermi level can be too high.", "The remaining notes are on the crystal's structure and ground state.", "Pr is calculated as trivalent, with its 4f electrons held in the core, so their moment and levels are left out. Its PAW file is pslibrary's, regenerated with an added f projector that was set by agreement with VASP."], "values": {"filled_shells": {"Pr 5d": {"electrons_per_atom": 2.3, "centre_eV": -2.63, "lower_mark_eV": -7.6, "upper_mark_eV": -0.5}, "Ag 4d": {"electrons_per_atom": 9.7, "centre_eV": -5.62, "lower_mark_eV": -6.6, "upper_mark_eV": -4.2}, "Si 3p": {"electrons_per_atom": 3.2, "centre_eV": -3.34, "lower_mark_eV": -6.9, "upper_mark_eV": -1.0}}, "states_at_the_fermi_level_per_eV_per_atom": 0.22, "mean_states_per_eV_per_atom_in_ranges_from_the_fermi_level": {"−1.5 to 0 eV": 0.33, "−0.3 to 0 eV": 0.27, "0 to 0.3 eV": 0.19, "0 to 1.5 eV": 0.27}, "shares_at_the_fermi_level_percent": {"Si 3p": 42, "Pr 5d": 37, "Ag 4d": 9, "the rest": 13}, "states_at_the_fermi_level_per_eV_per_atom_of_its_element": {"Pr 5d": 0.41, "Ag 4d": 0.05, "Si 3p": 0.23}}, "structure": {"cell": {"a": 4.258, "c": 10.658}, "sites": [["Pr", "2a", 0, 0, 0], ["Ag", "4d", 0, 0.5, 0.25], ["Si", "4e", 0, 0, 0.3905]], "relaxed_in": "r²SCAN", "starting_structure": "a measured one from the Crystallography Open Database"}, "ground_state": {"method": "r²SCAN", "program": "our DFT code", "energy_above_hull_meV_per_atom": 0, "magnetic_order_without_4f_moments": "none"}, "notes_on_the_results": {"notes": ["Within 1.5 eV of the Fermi level the density of states, per eV and atom and averaged over about 0.1 eV, is highest (0.60) at the lower end of that range. Within 1.5 eV of the Fermi level it is lowest (0.18) at +0.35 eV."]}, "run_times": {"this_property": ["Our DFT code, r²SCAN single point with density of states (5 atoms, 9×9×9 k-mesh, 17×17×17 k-mesh for the density of states): 19 s on 4 vCPUs (AMD EPYC)."]}}